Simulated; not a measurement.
{"material": "amorphous SiO₂/largely crystalline HfO₂ with an oxide layer of 50% Tb and 50% W", "family": "dipole layers between amorphous silica and largely crystalline hafnia", "design": {"dopant": "W", "codopant": "Tb", "share": 50}, "added_cations_1e14_per_cm2": {"Tb": 3.63, "W": 3.63}, "method": "Learned potentials made this structure. NEP89 quenched the two films, and PET-MAD relaxed them, and then, with every mass set to 25 u, melted the middle of the stack at 5000 K, held it at 3200 K for 4.5 ps, cooled it to 1400 K in 9 ps and then to 100 K, and relaxed it. r²SCAN in our DFT code at 500 eV (PAW, Γ point, dipole correction) then relaxed it for up to 12 steps, towards 0.12 eV/Å. Atoms tagged 0 stayed where the potentials put them, and those tagged 2 moved as one body. The undoped stacks' and crystalline oxides' values were calculated beforehand in our DFT code, with the same PAW files. A threshold shift is the vacuum step of a blank, which is the same stack with a layer of HfO₂, less this stack's. The learned potential is poor for open 4f shells, so it melted Y in place of Tb, and only the DFT relaxation tells the two apart. There Tb is trivalent, with its 4f electrons held in the core, so their levels are left out of the gap.", "check_against_measurements": "This method missed its check: for six elements, differences between mean shifts were 0.32 V off, where 0.25 was allowed and predicting no change gives 0.44. That supports a large change's direction, and not its size. The other quantities are unchecked. No measured shift was compared for Tb. No measured shift was compared for W.", "limits": "There is no silicon channel, gate metal or fixed charge, and the layer was put at the interface by hand. The potentials have no explicit long-range electrostatics. PET-MAD's energies favour large dipoles more than r²SCAN's do, so it probably exaggerates differences between layers. The slab's free faces can set its gap. The melt's height is fixed by an assumed volume for each oxide, which the added thickness mostly repeats.", "note": "This is one small glass. Its step scatters from glass to glass by 0.6 to 1.2 V, depending on the layer, so only the mean of many is a prediction. A state's shares are as our DFT code divides it among the atoms, and another division would give other shares.", "caution": "Some of these results are doubtful; see the notes after them.", "zero_of_the_shifts": "The blank only adds HfO₂ to HfO₂, which should shift nothing, yet its vacuum step lies 0.26 ± 0.05 V from that of the stack with no layer, for an unknown cause. So the zero of these shifts is unsure by about that much, and those from the blank were mostly more negative than the measured ones. This layer's mean shift is negative from the blank and positive from the stack with no layer, so the calculation doesn't show which way it moves a threshold.", "threshold_shift_of_all_cells_V": {"mean": -0.208, "standard_error": 0.063, "cells": 125, "mean_from_the_stack_with_no_layer": 0.048}, "r2SCAN": {"vacuum_step_hafnia_less_silica_eV": -1.409, "slab_gap_eV": 4.117, "highest_filled_state_shares": {"O": 0.95, "Si": 0.02, "Hf": 0.0, "Tb": 0.02, "W": 0.0}, "lowest_empty_state_shares": {"O": 0.41, "Si": 0.0, "Hf": 0.59, "Tb": 0.0, "W": 0.0}, "threshold_shift_V": -0.162, "largest_force_left_eV_per_angstrom": 0.119, "dopants": {"Tb": {"effective_coordination_number": 5.16, "oxygen_bond_angstrom": 2.279, "share_of_its_oxygens_on_Si": 0.7, "share_of_its_oxygens_on_Hf": 0.0}, "W": {"effective_coordination_number": 3.88, "oxygen_bond_angstrom": 1.784, "share_of_its_oxygens_on_Si": 0.06, "share_of_its_oxygens_on_Hf": 0.38}}, "Si_O_Si_bridges": 44, "oxygens_on_one_Si": 9, "O_O_bonds": 0}, "structure_from_the_learned_potentials": {"cell_angstrom": [10.5, 10.5, 30.0], "elements": "O Si Si O O Si Si O O Si O O O O O O Si Si O O O O O Si O O O O O Si O O Si Si Si O O O O O Si O Si O O Si O Si O O O O O O Si Si Si O Si O Si O O O O O Si Si Si O O O O O O O Hf O O Hf Hf O Hf O Hf O O Hf O O O Hf O O Hf O Hf O O Hf O O O O Hf O O O Hf Hf O O O Hf O Hf O Hf O O O Hf O Hf O Hf O O O Hf O O Hf O O Hf O Hf O O O Hf O O O O O O O O Tb O O O Tb Tb W O O O O W O O O W W Tb O O", "tags": "01110110100100100000110011110000010110001101001101000110001101001101100012212112121121211212222111121122221221122221211121122112121112212211212211111111111111111111111111", "positions_angstrom": [[3.617, 1.126, 7.34], [0.33, 0.142, 11.452], [8.034, 1.203, 11.743], [8.013, 1.074, 10.121], [2.63, 7.328, 5.514], [6.766, 4.761, 10.819], [3.003, 1.532, 11.458], [6.095, 4.151, 5.751], [5.724, 5.991, 10.504], [1.507, 3.139, 6.136], [9.418, 0.23, 5.968], [1.937, 8.065, 9.993], [2.141, 4.634, 5.898], [0.182, 6.115, 5.96], [6.196, 3.335, 10.18], [10.441, 2.784, 5.804], [6.279, 2.517, 5.941], [1.749, 6.162, 6.29], [7.219, 9.412, 6.819], [8.988, 1.961, 7.89], [4.027, 0.273, 11.821], [9.417, 0.428, 12.245], [2.459, 2.173, 5.24], [8.832, 9.543, 6.92], [6.4, 4.557, 12.405], [4.783, 8.002, 15.908], [8.22, 7.789, 10.706], [4.831, 8.335, 11.085], [9.32, 8.074, 6.524], [2.61, 7.685, 8.609], [4.846, 8.746, 6.281], [6.202, 2.205, 7.54], [6.778, 5.261, 6.741], [5.521, 7.922, 14.428], [9.443, 6.507, 6.896], [0.103, 0.853, 9.99], [8.153, 2.73, 12.174], [1.699, 2.822, 7.731], [9.465, 6.393, 8.527], [7.808, 2.2, 5.489], [1.393, 7.628, 11.498], [8.291, 5.175, 10.523], [3.26, 8.761, 6.057], [2.544, 8.594, 12.364], [5.09, 1.649, 5.224], [9.194, 1.832, 6.266], [2.894, 1.653, 9.844], [4.0, 9.158, 12.192], [9.324, 9.931, 8.419], [0.002, 6.58, 11.078], [3.969, 6.852, 8.923], [2.619, 8.9, 7.535], [6.53, 4.688, 8.241], [0.274, 9.016, 11.666], [7.485, 3.673, 13.355], [3.077, 2.262, 8.368], [6.088, 8.315, 7.187], [6.265, 6.781, 6.696], [9.132, 6.576, 10.159], [1.58, 0.977, 12.039], [3.602, 1.123, 5.71], [3.654, 2.806, 12.185], [8.343, 5.433, 6.397], [1.749, 6.509, 7.897], [6.905, 0.286, 12.407], [1.101, 3.607, 14.6], [5.746, 3.326, 8.618], [9.243, 0.886, 9.095], [5.201, 7.381, 9.849], [5.972, 8.356, 8.819], [3.092, 10.142, 5.207], [4.138, 3.494, 8.468], [6.915, 4.441, 19.148], [0.246, 7.928, 22.77], [0.294, 9.679, 24.724], [9.319, 9.661, 20.981], [1.66, 9.677, 23.25], [1.632, 4.448, 19.234], [7.644, 9.895, 17.366], [6.909, 2.671, 23.268], [10.383, 7.92, 20.634], [5.498, 0.926, 22.78], [7.762, 2.48, 19.227], [3.743, 0.857, 19.099], [9.501, 4.422, 24.36], [10.222, 5.988, 15.745], [8.353, 9.675, 24.79], [0.218, 4.425, 20.699], [4.178, 2.959, 20.344], [8.02, 4.42, 22.981], [3.161, 1.571, 14.715], [6.909, 6.172, 23.268], [3.096, 9.676, 24.784], [8.355, 6.175, 24.79], [1.66, 2.676, 23.247], [6.571, 9.655, 21.118], [5.194, 7.935, 20.654], [6.568, 2.772, 14.297], [6.667, 6.238, 21.104], [6.912, 9.673, 23.263], [6.478, 7.964, 19.135], [1.251, 7.945, 19.206], [5.539, 2.671, 24.74], [5.494, 4.42, 22.782], [1.659, 6.178, 23.249], [2.775, 7.928, 22.966], [9.416, 2.944, 20.376], [8.024, 7.923, 22.976], [9.499, 7.924, 24.36], [5.563, 4.446, 20.701], [4.175, 5.92, 20.464], [5.495, 7.916, 22.781], [8.354, 2.67, 24.793], [9.501, 0.924, 24.358], [5.54, 6.169, 24.74], [2.59, 9.678, 19.408], [0.244, 4.426, 22.768], [5.126, 0.948, 20.645], [6.649, 2.639, 21.12], [9.429, 5.91, 20.25], [0.296, 2.677, 24.725], [2.508, 2.488, 19.202], [4.059, 9.689, 20.928], [4.242, 4.425, 24.362], [5.539, 9.673, 24.731], [2.516, 6.348, 19.362], [1.409, 2.597, 21.086], [2.778, 0.925, 22.964], [9.001, 0.843, 19.203], [4.242, 7.924, 24.362], [1.367, 6.234, 21.148], [9.006, 8.043, 19.122], [10.439, 0.901, 20.635], [2.774, 4.429, 22.966], [0.295, 6.175, 24.726], [7.831, 9.676, 19.455], [0.248, 0.931, 22.768], [4.244, 0.924, 24.36], [1.338, 9.705, 21.085], [5.708, 0.58, 15.736], [8.026, 0.923, 22.973], [7.768, 6.415, 19.043], [3.097, 2.676, 24.776], [3.097, 6.178, 24.781], [7.855, 6.475, 17.032], [8.64, 4.619, 13.868], [4.985, 6.679, 13.615], [2.017, 6.203, 12.293], [3.78, 7.991, 19.154], [9.663, 8.563, 16.305], [0.072, 5.477, 13.594], [4.893, 9.248, 13.588], [1.238, 0.894, 19.101], [2.517, 9.369, 17.251], [5.226, 1.198, 13.695], [3.971, 5.117, 12.695], [8.92, 7.195, 15.646], [8.436, 0.468, 14.915], [9.435, 7.362, 13.764], [2.709, 6.321, 17.31], [2.602, 2.963, 17.186], [7.403, 0.77, 16.266], [3.747, 4.339, 14.783], [6.46, 0.912, 19.203], [7.785, 2.325, 17.196], [2.614, 3.107, 15.37], [3.008, 7.874, 16.416], [8.381, 8.826, 12.594], [7.134, 8.061, 14.555], [2.06, 7.722, 15.009]]}, "structure_after_r2SCAN": {"cell_angstrom": [10.5, 10.5, 30.0], "elements": "O Si Si O O Si Si O O Si O O O O O O Si Si O O O O O Si O O O O O Si O O Si Si Si O O O O O Si O Si O O Si O Si O O O O O O Si Si Si O Si O Si O O O O O Si Si Si O O O O O O O Hf O O Hf Hf O Hf O Hf O O Hf O O O Hf O O Hf O Hf O O Hf O O O O Hf O O O Hf Hf O O O Hf O Hf O Hf O O O Hf O Hf O Hf O O O Hf O O Hf O O Hf O Hf O O O Hf O O O O O O O O Tb O O O Tb Tb W O O O O W O O O W W Tb O O", "tags": "01110110100100100000110011110000010110001101001101000110001101001101100012212112121121211212222111121122221221122221211121122112121112212211212211111111111111111111111111", "positions_angstrom": [[3.617, 1.126, 7.34], [0.336, 0.174, 11.446], [8.051, 1.262, 11.752], [8.038, 1.113, 10.13], [2.63, 7.328, 5.514], [6.759, 4.766, 10.804], [3.003, 1.547, 11.443], [6.095, 4.151, 5.751], [5.71, 5.99, 10.497], [1.507, 3.139, 6.136], [9.418, 0.23, 5.968], [1.922, 8.078, 9.975], [2.141, 4.634, 5.898], [0.182, 6.115, 5.96], [6.199, 3.333, 10.178], [10.441, 2.784, 5.804], [6.279, 2.517, 5.941], [1.749, 6.162, 6.29], [7.219, 9.412, 6.819], [8.988, 1.961, 7.89], [4.037, 0.29, 11.756], [9.429, 0.475, 12.24], [2.459, 2.173, 5.24], [8.832, 9.543, 6.92], [6.385, 4.578, 12.389], [4.739, 8.143, 15.907], [8.186, 7.785, 10.67], [4.831, 8.326, 11.085], [9.32, 8.074, 6.524], [2.61, 7.685, 8.609], [4.846, 8.746, 6.281], [6.202, 2.205, 7.54], [6.778, 5.261, 6.741], [5.503, 8.001, 14.443], [9.443, 6.507, 6.896], [0.117, 0.864, 9.977], [8.173, 2.786, 12.19], [1.699, 2.822, 7.731], [9.465, 6.393, 8.527], [7.808, 2.2, 5.489], [1.385, 7.673, 11.485], [8.283, 5.179, 10.51], [3.26, 8.761, 6.057], [2.534, 8.664, 12.323], [5.09, 1.649, 5.224], [9.194, 1.832, 6.266], [2.881, 1.666, 9.838], [4.002, 9.189, 12.164], [9.324, 9.931, 8.419], [-0.016, 6.61, 11.08], [3.969, 6.852, 8.923], [2.619, 8.9, 7.535], [6.53, 4.688, 8.241], [0.258, 9.047, 11.64], [7.48, 3.734, 13.359], [3.077, 2.262, 8.368], [6.088, 8.315, 7.187], [6.265, 6.781, 6.696], [9.125, 6.579, 10.15], [1.582, 1.01, 12.034], [3.602, 1.123, 5.71], [3.674, 2.803, 12.186], [8.343, 5.433, 6.397], [1.749, 6.509, 7.897], [6.907, 0.353, 12.396], [1.042, 3.636, 14.427], [5.746, 3.326, 8.618], [9.252, 0.892, 9.093], [5.2, 7.383, 9.844], [5.972, 8.356, 8.819], [3.092, 10.142, 5.207], [4.138, 3.494, 8.468], [6.636, 4.646, 19.038], [-0.061, 8.141, 22.661], [-0.012, 9.892, 24.616], [9.061, 9.871, 20.891], [1.354, 9.89, 23.141], [1.368, 4.65, 19.115], [7.551, 10.068, 17.295], [6.603, 2.883, 23.16], [10.136, 8.132, 20.522], [5.191, 1.138, 22.671], [7.499, 2.699, 19.122], [3.478, 1.067, 18.996], [9.194, 4.634, 24.252], [10.203, 6.064, 15.73], [8.046, 9.888, 24.682], [-0.042, 4.633, 20.586], [3.912, 3.178, 20.215], [7.714, 4.633, 22.873], [3.096, 1.593, 14.691], [6.603, 6.384, 23.159], [2.789, 9.888, 24.676], [8.048, 6.388, 24.681], [1.354, 2.889, 23.139], [6.288, 9.872, 21.015], [4.929, 8.138, 20.529], [6.571, 2.828, 14.298], [6.388, 6.445, 21.002], [6.606, 9.885, 23.155], [6.22, 8.163, 19.02], [0.994, 8.14, 19.08], [5.233, 2.884, 24.632], [5.187, 4.633, 22.673], [1.352, 6.39, 23.141], [2.469, 8.14, 22.857], [9.153, 3.168, 20.26], [7.717, 8.135, 22.868], [9.193, 8.136, 24.251], [5.289, 4.656, 20.592], [3.903, 6.128, 20.352], [5.188, 8.129, 22.673], [8.047, 2.883, 24.685], [9.195, 1.137, 24.25], [5.233, 6.382, 24.632], [2.335, 9.886, 19.282], [-0.063, 4.639, 22.66], [4.864, 1.156, 20.52], [6.368, 2.849, 21.015], [9.159, 6.094, 20.137], [-0.01, 2.889, 24.617], [2.242, 2.695, 19.095], [3.788, 9.89, 20.798], [3.936, 4.637, 24.254], [5.232, 9.886, 24.622], [2.252, 6.545, 19.242], [1.137, 2.808, 20.984], [2.471, 1.138, 22.855], [8.73, 1.06, 19.146], [3.936, 8.136, 24.254], [1.093, 6.446, 21.037], [8.739, 8.24, 19.061], [10.18, 1.113, 20.529], [2.467, 4.642, 22.858], [-0.011, 6.388, 24.618], [7.585, 9.883, 19.377], [-0.058, 1.143, 22.66], [3.937, 1.136, 24.252], [1.068, 9.903, 20.97], [5.646, 0.654, 15.647], [7.72, 1.136, 22.865], [7.518, 6.609, 18.944], [2.79, 2.889, 24.668], [2.79, 6.391, 24.673], [7.761, 6.593, 16.96], [8.598, 4.732, 13.848], [4.977, 6.722, 13.67], [2.016, 6.273, 12.282], [3.524, 8.188, 19.032], [9.618, 8.642, 16.315], [0.061, 5.555, 13.56], [4.892, 9.296, 13.551], [0.973, 1.101, 18.991], [2.364, 9.553, 17.13], [5.185, 1.286, 13.62], [3.976, 5.178, 12.681], [8.902, 7.276, 15.622], [8.419, 0.614, 14.883], [9.433, 7.463, 13.757], [2.559, 6.489, 17.212], [2.404, 3.099, 17.084], [7.329, 0.936, 16.183], [3.717, 4.344, 14.735], [6.199, 1.123, 19.08], [7.645, 2.508, 17.11], [2.523, 3.146, 15.273], [2.936, 8.05, 16.358], [8.356, 8.867, 12.544], [7.118, 8.131, 14.536], [2.05, 7.896, 14.912]]}, "notes_on_the_results": {"known_limit": "Where our DFT code holds a lanthanide's 4f shell in the core, it uses pslibrary's PAW files with an added f projector. That projector was set by agreement with VASP, so a repeat in VASP isn't wholly independent. "}, "run_times": ["melt and quench of 2 cells with the learned potential PET-MAD, 64 runs (170 atoms): 2,822 to 5,839 s each on 4 vCPUs (AMD EPYC, Intel Xeon).", "r²SCAN relaxation in our DFT code, 128 runs (170 atoms): 163 to 1,241 s each on 16 vCPUs (AMD EPYC, Intel Xeon).", "HSE06 single point in our DFT code, 3 runs (170 atoms): 606 to 1,069 s each on 16 vCPUs (AMD EPYC, Intel Xeon)."]}